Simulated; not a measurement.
{"formula": "LiH2PO2", "space_group": "C2/m", "property": "orbital make-up of the electronic states", "method": {"name": "r²SCAN+rVV10, with Löwdin's projections of the states", "program": "our DFT code", "known_error": "In our tests on 61 crystals, our DFT code and VASP agreed within 0.05 eV on a centre and 1 point on a share nine times in ten, but another choice of orbitals often changes a share by 10 to 60% of itself, and typically moves a centre by 0.1 eV, or by 0.3 for an early metal's d and 0.7 for a metal's p."}, "notes": ["Our DFT code projects the states on free atoms' orbitals, made orthogonal by Löwdin's method, and our own script averages over energy, so counts and shares are approximate.", "A shell's centre is the mean energy of the middle 80% of its filled states, over all its element's atoms, and its marks are the means around their 10% and 90% points. Its count includes its share of the bonds, so a formally empty shell has one too.", "What a shell has below the lowest energy that is counted, as in the 2s bands of N, O and F, is left out, so its count can be short.", "Energies are from the valence-band top, and states are counted down to −12 eV. A shell may have gaps between its marks, so its centre is a mean and needn't be a level. Weight in a distant band can pull a mark far out, and the centre too.", "The shares of the highest filled and the lowest empty state are means over any states that are degenerate with them. Those within 0.3 eV can differ, since a flatter band nearby can outweigh that state.", "The remaining notes are on the crystal's structure and ground state.", "The gap in r²SCAN+rVV10 is typically 20 to 30% too narrow, by our tests."], "caution": "Some of these results are doubtful; see the notes after them.", "values": {"filled_shells": {"H 1s": {"electrons_per_atom": 1.1, "centre_eV": -3.66, "lower_mark_eV": -8.5, "upper_mark_eV": -0.2}, "P 3p": {"electrons_per_atom": 1.9, "centre_eV": -4.63, "lower_mark_eV": -7.1, "upper_mark_eV": -3.2}, "O 2p": {"electrons_per_atom": 5.1, "centre_eV": -2.06, "lower_mark_eV": -4.9, "upper_mark_eV": -0.4}}, "shares_within_0.3_eV_of_the_valence_band_top_percent": {"O 2p": 66, "H 1s": 28, "P 3p": 2, "the rest": 3}, "shares_within_0.3_eV_of_the_conduction_band_bottom_percent": {"P 3p": 24, "H 1s": 17, "O 2p": 6, "the rest": 54}, "shares_of_the_highest_filled_state_percent": {"O 2p": 63, "H 1s": 32, "P 3p": 2, "the rest": 3}, "shares_of_the_lowest_empty_state_percent": {"H 1s": 28, "P 3p": 17, "O 2p": 3, "the rest": 52}}, "structure": {"cell": {"a": 9.424, "b": 5.246, "c": 6.294, "beta": 110.16}, "sites": [["Li", "4g", 0, 0.2502, 0], ["H", "8j", 0.1462, 0.2115, 0.5696], ["P", "4i", 0.1872, 0, 0.7172], ["O", "4i", 0.0892, 0, 0.8628], ["O", "4i", 0.3567, 0, 0.8311]], "relaxed_in": "r²SCAN+rVV10", "starting_structure": "a measured one from the Crystallography Open Database"}, "ground_state": {"method": "r²SCAN+rVV10", "program": "our DFT code", "energy_above_hull_meV_per_atom": 55, "magnetic_order": "none"}, "notes_on_the_results": {"notes": ["The rest of the states lies in shells that aren't named, such as most elements' outer s, or in no orbital, as between the atoms. At the conduction-band bottom it is so large that the named shells are a poor description. Most metals' empty p shells aren't projected on, so their neighbours' counts and shares take in part of that weight.", "The remaining notes are on the crystal's structure and ground state.", "Its volume ends 5% smaller than in the measured structure from which it began. The calculation leaves out thermal and zero-point expansion."]}, "run_times": {"this_property": ["Our DFT code, r²SCAN+rVV10 single point with density of states (12 atoms, 180 k-points, 1,690-point k-mesh for the density of states): 15 s on 16 vCPUs (AMD EPYC)."]}}